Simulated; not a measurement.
{"formula": "Mg4Au", "space_group": "I4/m", "property": "Mössbauer parameters", "of": {"nucleus": "197Au"}, "method": {"name": "r²SCAN", "program": "dft", "known_error": "Those of linear gold(I) were 11 to 38% too small, and those of square-planar gold(III) up to 1.9 mm/s off, most of all where the measured one is near zero."}, "notes": ["Spin–orbit coupling is left out, which can move the gradients at and beside Au. In our tests it moved some heavy elements' by next to nothing, and Bi's in Bi₂Se₃ by over half.", "The line was fitted to shifts from −1.47 to +2.45 mm/s, so one outside that range may be further off."], "values": {"sites": {"Au": {"isomer_shift_mm_per_s": null, "quadrupole_splitting_mm_per_s": 0.39, "Vzz_1e21_V_per_m2": 3.64, "asymmetry": 0, "Vzz_axis": "along c"}}}, "structure": {"cell": {"a": 7.7, "c": 3.422}, "sites": [["Mg", "8h", 0.2232, 0.419, 0], ["Au", "2a", 0, 0, 0]], "relaxed_in": "r²SCAN", "starting_structure": "a calculated one from the Alexandria database"}, "ground_state": {"method": "r²SCAN", "program": "dft", "energy_above_hull_meV_per_atom": 87, "magnetic_order": "none"}, "notes_on_the_results": {"notes": ["The parameters are for atoms at rest. Velocities are for the γ ray of 77.3 keV. The splitting has the sign of eQVzz, for the ground level's tabulated quadrupole moment Q of +547 mb (Stone, IAEA, INDC(NDS)-0833, 2021).", "At Au the isomer shift comes out as +4.94 mm/s.", "By Löwdin's projections in the DFT code, Au's d orbitals hold 9.83 electrons, and dxy + dx²−y² − (dxz + dyz)/2 − dz² is 0.00, with z along the axis of Vzz. These counts move charge from anions to cations, so they compare only between sites with like neighbours, and to about 0.03 electron. A positive imbalance makes Vzz more positive, but uneven p orbitals, which aren't counted, often outweigh it.", "The isomer shift is against a source in Pt, from the density at the nucleus by a straight line that is fitted to the measured shifts of 12 sites. It misses those by nearly a fifth of their range, so the shift isn't given as a value."]}, "run_times": {"this_property": ["r²SCAN single point with electric field gradients (5 atoms, 3,993 k-points): 33 s on 4 vCPUs (Intel Xeon).", "r²SCAN single point with electric field gradients on a coarser k-mesh as a check (5 atoms, 2,187 k-points): 29 s on 4 vCPUs (Intel Xeon).", "r²SCAN single point (5 atoms, 1,029 k-points): 23 s on 4 vCPUs (Intel Xeon).", "Together these used 5.7 vCPU-minutes."]}}